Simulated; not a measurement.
{"formula": "MgMnVO4", "space_group": "C222_1", "property": "effective masses", "method": {"name": "r²SCAN+U without spin–orbit coupling or phonons, as the bare bands' conductivity masses, averaged over each edge's carriers at 300 K", "program": "The DFT code and BoltzTraP2 26.3.1"}, "notes": ["A carrier's mass is the harmonic mean over directions.", "The distance to the next band is the least at one k-point, among the states within 0.1 eV of the edge.", "The masses are averaged over magnetic domains.", "The moments are held in their order, which a real crystal may have lost at 300 K. Another order, even of nearly the same energy, can halve or double a heavy mass.", "Values are capped at 50 mₑ. A heavier mass is only rough, and the interpolation's noise can make it far too light.", "These masses can depend strongly on the U, and with the same U two codes differed by a quarter in one of our tests. Real carriers in such a crystal may hop as small polarons, which are left out.", "The remaining notes are on the crystal's structure and ground state.", "In our tests on oxides, the gap in r²SCAN with a U missed measured ones by 0.5 eV on average, and was about as often too wide as too narrow.", "r²SCAN+U can choose the wrong magnetic order, or give one to a crystal that really has none.", "With a U, an order of the d orbitals can distort a crystal far more than it really does."], "caution": "Some of these results are doubtful; see the notes after them.", "structure": {"cell": {"a": 8.303, "b": 8.592, "c": 8.548}, "sites": [["Mg", "8c", 0.1277, 0.1273, 0.1281], ["Mn", "4a", 0.7525, 0, 0], ["Mn", "4b", 0, 0.7533, 0.25], ["V", "8c", 0.1245, 0.3726, 0.3785], ["O", "8c", 0.1061, 0.3699, 0.1411], ["O", "8c", 0.1174, 0.1482, 0.3682], ["O", "8c", 0.1233, 0.3898, 0.6045], ["O", "8c", 0.1542, 0.1127, 0.8782]], "relaxed_in": "r²SCAN+U (U = 1.7 eV on Mn and 1 eV on V)", "starting_structure": "a guess, made by putting other elements into another crystal's structure, and relaxing or resizing it with learned potentials"}, "values": {"electron_mass_mₑ": 11, "electron_masses_by_direction_mₑ": {"along b": 7.5, "along a": 7.5, "along c": "over 50"}, "electron_density_of_states_mass_mₑ": 13, "effective_density_of_conduction_states_at_300_K_per_cm3": 1.2e+21, "distance_to_the_next_conduction_band_of_its_spin_eV": 0.0, "hole_mass_mₑ": 40, "hole_masses_by_direction_mₑ": {"along c": 34, "along b": 38, "along a": "over 50"}, "hole_density_of_states_mass_mₑ": 17, "effective_density_of_valence_states_at_300_K_per_cm3": 1.8e+21, "distance_to_the_next_valence_band_of_its_spin_eV": 0.0}, "ground_state": {"method": "r²SCAN+U", "program": "dft", "energy_above_hull_meV_per_atom": 0, "magnetic_order": "antiferromagnetic"}, "notes_on_the_results": {"notes": ["Electrons: 7.48 mₑ along b, 7.50 along a and 83 along c, with a harmonic mean of 10.7. Their density-of-states mass, with all bands and valleys, is 13.0 mₑ. At the edge's own wavevector, the next band of its spin lies 0.01 eV higher. Among the states within 0.1 eV of the edge, that vertical distance falls to zero.", "Holes: 34.2 mₑ along c, 38.5 along b and 52 along a, with a harmonic mean of 40.2. Their density-of-states mass, with all bands and valleys, is 17.4 mₑ. At the edge's own wavevector, the next band of its spin lies 0.05 eV lower. Among the states within 0.1 eV of the edge, that vertical distance falls to zero.", "The gap of these bands, 1.26 eV, is well under HSE06's, 2.67, but HSE06 can overstate the gaps of such compounds, so either may be the nearer.", "The magnetic cell is twice as large as the crystal's primitive cell. That folds the bands, so the next band can be the same one, brought from another wavevector.", "The interpolation failed our checks on a uniform k-mesh of 105 points, so these masses are from one of 240, with any finer points near the band edges.", "The remaining notes are on the crystal's structure and ground state.", "The crystal's relaxation began in space group P4_122 with 28 atoms in the primitive cell, and didn't keep that symmetry."], "on_the_method": {"known_error": "We have no test on magnets or on bands as narrow as its electrons' and holes', whose masses depend strongly on the functional and the U, and whose real carriers often hop as small polarons."}}, "run_times": {"this_property": ["r²SCAN+U single point with band energies, 16 runs (56 atoms, 96 k-points, spin-polarised): from 1.9 min (bands at 2 k-points) to 8.7 min (bands at 208 k-points) on 16 vCPUs (AMD EPYC), summing to 96 min.", "BoltzTraP2, band interpolation and Boltzmann transport, 2 runs (56 atoms, 28 bands): 6 s (87 irreducible k-points) and 10 s (517 irreducible k-points) on 4 vCPUs (AMD EPYC).", "Together these used 26 vCPU-hours."]}}